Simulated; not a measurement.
{"material": "P6₃/mmc CrSb(10-11) on I4/mcm Hf₂Si(101)", "family": "joints between two conductors", "design": {"substrate": "Hf2Si", "film": "CrSb", "fit": 1}, "method": "One abrupt interface between two stoichiometric slabs in vacuum, at 0 K, with the film strained to the substrate. Indices are on the axes of each space group's standard setting. Each crystal was relaxed beforehand in r²SCAN+rVV10 in VASP. The learned potential PET-MAD ranked its faces and endings, and with D3 chose the arrangement, and but for magnetic metals and some other magnets set the film's thinning and inner displacements and each slab's far face, which DFT holds as they are. r²SCAN+rVV10 in our DFT code (PAW, 480 eV, dipole correction) relaxed up to 6 Å on each side of the interface, and the same atoms of each slab alone, for up to three pairs of endings. The values are those of the pair with the highest work of separation less the cost of its two cuts, which is the potential's less what the bare slabs gain in DFT.", "check_against_measurements": {"summary": "The works were compared with published values for 30 pairs. The 6 pairs of solid elements, whose values rest on estimated surface energies, were 0.27 J/m² off (root mean square), but the 24 of a metal on a carbide, nitride or boride, mostly measured as liquid drops and then raised by 28% (the median by which the solid metals' calculated surface energies exceed their liquids' measured surface tensions), were 1.3 J/m² too high on average, and their differences hardly beat predicting none (1.15 against 1.26 J/m²). The work functions of 41 faces, nearly all of elements, were 0.31 eV off, and 0.11 eV too low on average. Works between other compounds, and the distance, are unchecked. About a fifth of the library was added after this comparison: most of its magnets, ordered alloys and semimetals, every crystal of over 24 atoms, and those with Pr, Nd or a noble gas.", "properties": {"work of separation": {"bar": "missed, with an error in a change of 1.18 J/m², against a bar of 0.45 and 1.44 for predicting no change", "least_change_taken_as_resolved": "1.45 J/m²"}, "contact potential": {"bar": "missed, with an error in a change of 0.41 eV, against a bar of 0.30 and 0.82 for predicting no change", "least_change_taken_as_resolved": "0.45 eV"}}}, "warnings": ["r²SCAN often makes a magnetic metal's moments too large, as it may CrSb's.", "Nothing tests how far the two crystals would react in time, or whether this interface could be grown. Other faces, endings or oxygen contents can give very different values."], "substrate": {"formula": "Hf2Si", "space_group": "I4/mcm", "lattice_lengths_A": [6.538, 6.538, 5.157], "face": "(101)", "cells_in_the_ending": 1, "outer_planes_before_relaxing": "Hf, Si at 0.4 Å, Hf at 0.8 Å, Hf at 2.0 Å", "on_the_relaxed_bare_face": "each element's outermost atom lies at a depth of 0.0 Å for Hf and 0.2 Å for Si", "bare_work_function_eV": 3.5}, "film": {"formula": "CrSb", "space_group": "P6_3/mmc", "lattice_lengths_A": [4.161, 4.161, 5.501], "face": "(10-11)", "cells_in_the_ending": 1, "outer_planes_before_relaxing": "Cr, CrSb at 1.4 Å, Sb at 1.8 Å", "on_the_relaxed_bare_face": "each element's outermost atom lies at a depth of 0.0 Å for Cr and 1.1 Å for Sb", "space_group_note": "The group is that without the spins. The cell was relaxed in a magnetic order of lower symmetry.", "note": "The lattice lengths are the unstrained crystal's, and the bare levels the strained film's.", "bare_work_function_eV": 3.64}, "fit": "4 cells of CrSb(10-11) on 4 of Hf₂Si(101), with [1-210] along [10-1], in 108.9 Å² and 136 atoms; the film is strained by +0.1% and −0.6% in the plane and +0.3% along its normal", "values": {"work_of_separation_J_per_m2": 2.71, "shortest_distance_across_A": 2.37, "contact_potential_eV": 0.14}, "standard_errors": {}, "definitions": {"work_of_separation_J_per_m2": "The energy to part the interface into two relaxed slabs, with the film still strained.", "shortest_distance_across_A": "The shortest distance between an atom of the substrate and one of the film.", "contact_potential_eV": "The film's work function less the substrate's, on the bare faces that join."}, "search": ["the learned potential PET-MAD, with D3's dispersion, relaxed 32 placings of 2 pairs of endings, and has a work of separation of 3.67 J/m² for this one", "Hf₂Si ends, before relaxing and in one cell of its face, in Hf, Si at 0.4 Å, Hf at 0.8 Å, Hf at 2.0 Å", "CrSb ends, before relaxing and in one cell of its face, in Cr, CrSb at 1.4 Å, Sb at 1.8 Å", "the potential has no spin, and was given V in place of Cr", "in the search, magnetic CrSb kept its bulk's structure throughout"], "other_endings": ["in the same DFT with CrSb ending in CrSb, Sb at 0.5 Å, Cr at 1.8 Å, which ranks 0.36 J/m² behind: contact potential +1.30 eV and work of separation 2.38 J/m², with a bare work function of 4.80 eV for CrSb and Cr–Si nearest across (its joined cell's furthest atom, of Sb, moved 0.69 Å)"], "bonding": "shortest distance across 2.37 Å (Cr–Si, the film's atom first); contacts within 1.17 times their covalent radii and 0.7 Å of both atoms' shortest: Cr–Si 4.6 per nm² at 2.37–2.72 Å, Cr–Hf 14.7 per nm² at 2.69–3.47 Å, Sb–Hf 7.3 per nm² at 2.82–3.42 Å", "magnetism": ["bulk CrSb is antiferromagnetic, with 3.4 µB on Cr, which came lowest from 6 collinear starts in VASP's r²SCAN before it was relaxed, by 107 meV for each magnetic atom; longer and non-collinear orders weren't tried, and the real crystal's may differ", "in our DFT code's spheres, which differ from VASP's, its magnetic atoms nearest the interface have 2.8 to 3.1 µB on Cr, against 3.7 µB on Cr at the bare face; inside the slab they have 3.2 µB on Cr", "CrSb's cells are counted as magnetic ones, and its slab's moments needn't cancel", "with spins started as in the bulk, the joined cell has −2.4 µB, and its parts −2.7"], "moments_of_the_structures_atoms_bohr_magnetons": [-0.01, 0.0, -0.0, -0.0, 0.0, 0.01, 0.0, 0.0, 0.0, -0.01, 0.0, 0.0, 0.02, -0.01, -0.07, -0.05, -0.02, -0.03, -0.0, 0.0, -0.01, 0.01, -0.0, -0.0, -0.0, -0.0, -0.01, 0.01, 0.0, -0.01, 0.03, -0.01, 0.08, -0.01, 0.0, -0.04, 0.01, 0.0, -0.0, -0.01, 0.0, 0.01, 0.0, -0.0, 0.01, -0.02, 0.01, -0.0, 0.01, -0.0, -0.03, -0.06, -0.02, -0.03, 0.0, 0.0, 0.01, 0.0, -0.0, -0.0, -0.0, -0.0, -0.0, 0.01, 0.0, 0.01, 0.02, 0.01, 0.03, -0.07, -0.01, -0.1, -0.06, -3.5, 0.09, 3.08, 0.01, -3.16, 0.02, 3.24, -0.01, -3.18, 0.0, 3.41, 0.03, -3.15, -0.01, 2.87, -0.05, -3.51, 0.09, 3.08, 0.01, -3.17, 0.02, 3.24, -0.02, -3.23, 0.01, 3.18, -0.0, -3.09, -0.01, 3.03, -0.07, -3.52, 0.09, 3.07, 0.01, -3.17, 0.01, 3.23, -0.03, -3.13, 0.0, 3.19, 0.02, -3.14, -0.05, 3.14, -0.07, -3.5, 0.09, 3.08, 0.01, -3.16, 0.02, 3.22, -0.01, -3.18, 0.01, 3.2, 0.03, -3.24, -0.03, 2.82], "structure": {"cell_A": [[6.549, 5.142, 0.0], [-8.075, 10.284, 0.0], [0.0, 0.0, 35.84]], "symbols": "Hf Si Hf Hf Si Hf Hf Si Hf Hf Si Hf Hf Si Hf Hf Si Hf Hf Si Hf Hf Si Hf Hf Si Hf Hf Si Hf Hf Si Hf Hf Si Hf Hf Si Hf Hf Si Hf Hf Si Hf Hf Si Hf Hf Si Hf Hf Si Hf Hf Si Hf Hf Si Hf Hf Si Hf Hf Si Hf Hf Si Hf Hf Si Hf Sb Cr Sb Cr Sb Cr Sb Cr Sb Cr Sb Cr Sb Cr Sb Cr Sb Cr Sb Cr Sb Cr Sb Cr Sb Cr Sb Cr Sb Cr Sb Cr Sb Cr Sb Cr Sb Cr Sb Cr Sb Cr Sb Cr Sb Cr Sb Cr Sb Cr Sb Cr Sb Cr Sb Cr Sb Cr Sb Cr Sb Cr Sb Cr", "substrate_atoms": 72, "positions_from_the_learned_potential_A": [[0.24, 9.84, 6.6], [-3.64, 5.38, 6.75], [-2.35, 7.78, 7.3], [0.24, 7.19, 8.46], [1.63, 9.58, 8.89], [-2.27, 5.22, 9.23], [-2.29, 7.82, 10.52], [0.36, 8.59, 10.89], [0.48, 5.84, 11.29], [-2.3, 5.25, 12.49], [-0.89, 7.6, 12.96], [1.74, 8.39, 13.33], [0.56, 5.91, 14.68], [-2.17, 6.6, 14.92], [-0.83, 8.95, 15.43], [1.6, 8.32, 17.02], [-3.31, 5.25, 16.64], [-0.94, 5.97, 17.39], [-5.06, 9.84, 6.6], [-2.38, 10.52, 6.75], [-1.1, 12.92, 7.3], [-5.05, 7.19, 8.46], [-3.66, 9.58, 8.89], [-1.01, 10.36, 9.23], [-1.04, 12.96, 10.52], [-4.93, 8.59, 10.89], [1.74, 10.98, 11.29], [-1.03, 10.34, 12.56], [0.33, 12.74, 12.93], [-3.57, 8.34, 13.32], [1.66, 11.02, 14.64], [-0.93, 11.72, 14.9], [-6.13, 9.01, 15.3], [-3.57, 8.17, 16.76], [-2.37, 10.5, 17.21], [-0.05, 11.64, 17.49], [4.27, 4.7, 6.6], [-7.67, 10.52, 6.75], [1.69, 2.63, 7.3], [-3.8, 12.34, 8.46], [-2.41, 14.72, 8.89], [-6.31, 10.36, 9.23], [1.75, 2.68, 10.52], [-3.68, 13.73, 10.89], [-3.56, 10.98, 11.29], [-6.32, 10.36, 12.51], [-4.92, 12.74, 12.93], [-2.31, 13.53, 13.32], [-3.56, 10.93, 14.62], [1.84, 1.46, 14.84], [3.33, 3.88, 15.39], [-2.23, 13.39, 16.59], [0.45, 0.53, 16.94], [-4.84, 11.51, 17.11], [-1.02, 4.7, 6.6], [1.66, 5.38, 6.75], [2.94, 7.78, 7.3], [-1.02, 2.05, 8.46], [0.37, 4.44, 8.89], [3.03, 5.22, 9.23], [3.0, 7.82, 10.52], [-0.9, 3.45, 10.89], [5.78, 5.84, 11.29], [3.03, 5.24, 12.61], [4.39, 7.61, 12.85], [0.52, 3.27, 13.24], [5.73, 5.88, 14.59], [3.14, 6.74, 15.11], [-1.9, 3.89, 15.07], [0.58, 3.37, 16.32], [2.22, 5.64, 17.2], [4.68, 7.31, 17.5], [-1.05, 1.88, 29.24], [-0.52, 4.58, 28.99], [-3.27, 4.7, 28.74], [0.89, 2.78, 27.48], [-0.63, 4.71, 26.22], [-3.37, 4.83, 25.96], [-0.45, 1.11, 25.71], [-1.96, 3.04, 24.45], [-3.48, 4.96, 23.19], [-0.55, 1.24, 22.94], [-0.02, 3.94, 22.69], [-1.54, 5.87, 21.43], [-0.65, 1.37, 20.17], [-0.12, 4.07, 19.92], [-2.87, 4.19, 19.67], [1.29, 2.27, 18.41], [-3.45, 8.3, 29.24], [-2.92, 11.0, 28.99], [-5.67, 11.13, 28.74], [-1.51, 9.2, 27.48], [-3.03, 11.13, 26.22], [-5.77, 11.26, 25.96], [-2.85, 7.53, 25.71], [-4.36, 9.46, 24.45], [-5.88, 11.39, 23.19], [-2.95, 7.66, 22.94], [-2.42, 10.36, 22.69], [-3.94, 12.29, 21.43], [-3.05, 7.79, 20.17], [-2.52, 10.49, 19.92], [-5.27, 10.62, 19.67], [-1.11, 8.69, 18.41], [2.22, 4.45, 29.24], [2.75, 7.15, 28.99], [0.0, 7.28, 28.74], [4.16, 5.35, 27.48], [2.65, 7.28, 26.22], [-0.1, 7.41, 25.96], [2.83, 3.68, 25.71], [1.31, 5.61, 24.45], [-0.2, 7.54, 23.19], [2.73, 3.81, 22.94], [3.25, 6.51, 22.69], [1.74, 8.44, 21.43], [2.62, 3.94, 20.17], [3.15, 6.64, 19.92], [0.4, 6.77, 19.67], [4.56, 4.84, 18.41], [-0.18, 10.88, 29.24], [-6.2, 8.43, 28.99], [-2.4, 13.7, 28.74], [-4.79, 6.63, 27.48], [-6.3, 8.56, 26.22], [-2.5, 13.83, 25.96], [0.43, 10.11, 25.71], [-1.09, 12.03, 24.45], [-2.6, 13.96, 23.19], [0.33, 10.24, 22.94], [-5.7, 7.79, 22.69], [-7.21, 9.72, 21.43], [0.22, 10.37, 20.17], [-5.8, 7.92, 19.92], [-2.0, 13.19, 19.67], [-4.39, 6.12, 18.41]], "relaxed_positions_A": [[0.24, 9.84, 6.6], [-3.64, 5.38, 6.75], [-2.35, 7.78, 7.3], [0.24, 7.19, 8.46], [1.63, 9.58, 8.89], [-2.27, 5.22, 9.23], [-2.29, 7.82, 10.52], [0.36, 8.59, 10.89], [0.48, 5.84, 11.29], [-2.3, 5.21, 12.56], [-0.91, 7.59, 12.95], [1.73, 8.35, 13.32], [0.48, 5.84, 14.66], [-2.23, 6.61, 14.94], [-0.82, 8.95, 15.38], [1.72, 8.34, 16.83], [-3.54, 5.53, 16.75], [-0.98, 6.15, 17.3], [-5.06, 9.84, 6.6], [-2.38, 10.52, 6.75], [-1.1, 12.92, 7.3], [-5.05, 7.19, 8.46], [-3.66, 9.58, 8.89], [-1.01, 10.36, 9.23], [-1.04, 12.96, 10.52], [-4.93, 8.59, 10.89], [1.74, 10.98, 11.29], [-1.03, 10.33, 12.55], [0.33, 12.74, 12.92], [-3.57, 8.37, 13.3], [1.66, 10.97, 14.51], [-0.92, 11.72, 14.92], [-6.05, 8.97, 15.3], [-3.58, 8.25, 16.8], [-2.27, 10.66, 17.06], [0.33, 11.48, 17.34], [4.27, 4.7, 6.6], [-7.67, 10.52, 6.75], [1.69, 2.63, 7.3], [-3.8, 12.34, 8.46], [-2.41, 14.72, 8.89], [-6.31, 10.36, 9.23], [1.75, 2.68, 10.52], [-3.68, 13.73, 10.89], [-3.56, 10.98, 11.29], [-6.31, 10.35, 12.56], [-4.93, 12.75, 12.93], [-2.3, 13.52, 13.31], [-3.57, 10.95, 14.61], [1.87, 1.47, 14.94], [3.31, 3.87, 15.32], [-2.2, 13.47, 16.56], [0.64, 0.47, 16.87], [-4.81, 11.64, 17.31], [-1.02, 4.7, 6.6], [1.66, 5.38, 6.75], [2.94, 7.78, 7.3], [-1.02, 2.05, 8.46], [0.37, 4.44, 8.89], [3.03, 5.22, 9.23], [3.0, 7.82, 10.52], [-0.9, 3.45, 10.89], [5.78, 5.84, 11.29], [3.02, 5.23, 12.57], [4.38, 7.61, 12.92], [0.5, 3.25, 13.29], [5.76, 5.87, 14.57], [3.12, 6.65, 15.06], [-1.99, 3.85, 15.27], [0.59, 3.26, 16.57], [1.99, 5.63, 17.08], [4.68, 6.69, 17.41], [-1.24, 1.7, 29.28], [-0.71, 4.4, 29.02], [-3.46, 4.53, 28.77], [0.7, 2.6, 27.51], [-0.81, 4.53, 26.25], [-3.56, 4.66, 26.0], [-0.64, 0.93, 25.75], [-2.15, 2.86, 24.49], [-3.65, 4.79, 23.23], [-0.75, 1.05, 22.97], [-0.25, 3.75, 22.68], [-1.78, 5.66, 21.39], [-1.06, 0.91, 20.26], [-0.38, 3.78, 19.77], [-3.04, 3.58, 19.39], [0.94, 1.83, 18.87], [-3.64, 8.13, 29.28], [-3.11, 10.83, 29.02], [-5.86, 10.96, 28.77], [-1.7, 9.03, 27.51], [-3.22, 10.96, 26.25], [-5.96, 11.09, 26.0], [-3.04, 7.36, 25.75], [-4.55, 9.29, 24.49], [-6.05, 11.2, 23.23], [-3.11, 7.52, 22.95], [-2.58, 10.21, 22.71], [-4.04, 12.13, 21.46], [-2.96, 7.83, 20.14], [-2.58, 10.44, 19.76], [-5.31, 10.35, 19.83], [-1.0, 8.8, 18.29], [2.03, 4.27, 29.28], [2.56, 6.97, 29.02], [-0.19, 7.1, 28.77], [3.97, 5.17, 27.51], [2.46, 7.1, 26.25], [-0.29, 7.23, 26.0], [2.64, 3.5, 25.75], [1.12, 5.43, 24.49], [-0.37, 7.34, 23.22], [2.53, 3.62, 23.02], [3.06, 6.31, 22.75], [1.62, 8.23, 21.47], [2.26, 3.6, 20.36], [2.85, 6.18, 19.88], [0.21, 6.67, 19.8], [3.73, 4.11, 18.21], [-0.37, 10.7, 29.28], [-6.39, 8.26, 29.02], [-2.59, 13.53, 28.77], [-4.98, 6.46, 27.51], [-6.49, 8.39, 26.25], [-2.69, 13.66, 26.0], [0.24, 9.93, 25.75], [-1.28, 11.86, 24.49], [-2.78, 13.78, 23.24], [0.14, 10.06, 23.0], [-5.86, 7.61, 22.75], [-7.38, 9.5, 21.47], [0.13, 10.25, 20.27], [-5.79, 7.74, 19.94], [-2.1, 13.11, 19.51], [-4.16, 5.88, 19.01]], "largest_force_eV_per_A": 0.056}, "run_times": ["structure search with the learned potential PET-MAD and D3 (136 atoms): 264 s on 16 vCPUs (AMD EPYC).", "r²SCAN+rVV10 relaxation of a slab in our DFT code, 6 runs (64 to 136 atoms): 104 to 3,969 s each on 16 vCPUs (AMD EPYC, Intel Xeon).", "r²SCAN+rVV10 single point of a slab in our DFT code, 2 runs (136 atoms): 1,033 to 1,941 s each on 60 vCPUs (Intel Xeon).", "r²SCAN+rVV10 single point of a slab in our DFT code, 3 runs (64 to 72 atoms): 128 to 260 s each on 16 vCPUs (AMD EPYC, Intel Xeon).", "r²SCAN+rVV10 relaxation of a slab in our DFT code, 2 runs (136 atoms): 4,145 to 4,746 s each on 16 vCPUs (AMD EPYC)."]}